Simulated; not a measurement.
{"formula": "Ca2(CN2)F2", "space_group": "P-3m1", "property": "band gap under pressure", "method": {"name": "r²SCAN, from cells of slightly less and more volume with the shape and atoms relaxed, at 0 K", "program": "dft", "known_error": "In our tests of r²SCAN on nine mostly stiff crystals without moments, the gap's dE/d ln V was on average 1.0 eV from the measured one and its dE/dP 7 meV per GPa, though a soft crystal's error per GPa can be many times that."}, "notes": ["The remaining notes are on the crystal's structure and ground state.", "The gap in r²SCAN is typically 20 to 30% too narrow, by our tests."], "structure": {"cell": {"a": 3.751, "c": 8.11}, "sites": [["Ca", "2d", "1/3", "2/3", 0.3005], ["C", "1a", 0, 0, 0], ["N", "2c", 0, 0, 0.1514], ["F", "2d", "1/3", "2/3", 0.5953]], "relaxed_in": "r²SCAN", "starting_structure": "a calculated one, made by putting other elements into a structure from the Materials Project or the Crystallography Open Database and relaxing it with the learned potential PET-OMat"}, "values": {"gap_slope_with_pressure_meV_per_GPa": 44.3, "gap_slope_with_log_volume_eV": -3.53, "least_direct_gap_slope_with_log_volume_eV": -3.53, "hydrostatic_bulk_modulus_GPa": 79.7}, "ground_state": {"method": "r²SCAN", "program": "dft", "energy_above_hull_meV_per_atom": 11, "band_gap_eV": 4.54, "magnetic_order": "none"}, "notes_on_the_results": {"notes": ["With 2% less and more volume (steps of 0.02 in ln V), and the shape and atoms relaxed, the pressure changes by +1.67 and −1.52 GPa, which is a bulk modulus of 79.7 GPa. Each 1% of volume changes a by 0.41% and c by 0.18%.", "The r²SCAN gap changes by +71 meV when squeezed and by −71 meV when stretched, so dE/d ln V is −3.53 eV and dE/dP is 44.3 meV per GPa.", "The gap stays direct, so the least direct gap has nearly the same slope."]}, "run_times": {"this_property": ["r²SCAN relaxation in a fixed cell, 5 runs (7 atoms, 450 k-points): from 11 s (2 steps) to 21 s (5 steps) on 4 vCPUs (AMD EPYC), summing to 70 s.", "r²SCAN single point with band energies, 3 runs (7 atoms, 108 k-points, bands at 51 k-points): 8 s each on 4 vCPUs (AMD EPYC), summing to 24 s.", "Together these used 6.3 vCPU-minutes."]}}